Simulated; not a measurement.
{"formula": "K4Ce3BiSe8", "space_group": "R-3m", "property": "Bader charges", "method": {"name": "r²SCAN+rVV10, with Bader's analysis of the density", "program": "our DFT code", "known_error": "In our tests on over 100 crystals, our DFT code's and VASP's mean charges of an element differed by 0.01 e in the median, and by about 0.3 e at most, in perchlorates, where our DFT code's match a calculation with all the electrons."}, "notes": ["Sites are numbered by element in the order of the structure's list, and are given only where an element's atoms differ by 0.05 e or more.", "A Bader charge is not an oxidation state: in a salt it's usually smaller, and in an alloy it also counts how the atoms share the space.", "Our own script averages the atoms' charges, and gives any maximum of the density on a bond between two like atoms of a non-metal or metalloid to those atoms.", "The values leave out spin–orbit coupling.", "The remaining notes are on the crystal's structure and ground state.", "r²SCAN leaves the 4f electron of trivalent Ce at the Fermi level, which can make an insulator a metal. A partly filled 4f shell has several states in r²SCAN, and a calculation can end in one that is up to 0.1 eV per atom above the lowest.", "The ground state leaves out spin–orbit coupling, which may narrow or close its gap.", "r²SCAN+rVV10 can choose the wrong magnetic order, or give one to a crystal that really has none."], "caution": "The crystal's structure or ground state is in some doubt; see the notes after the results.", "structure": {"cell": {"a": 8.686, "c": 22.659}, "sites": [["K", "3a", 0, 0, 0], ["K", "9e", 0.5, 0, 0], ["Ce", "9d", 0.5, 0, 0.5], ["Bi", "3b", 0, 0, 0.5], ["Se", "6c", 0, 0, 0.2381], ["Se", "18h", 0.1677, 0.8323, 0.0952]], "relaxed_in": "r²SCAN+rVV10", "starting_structure": "a calculated one from the Alexandria database"}, "values": {"mean_charges_e": {"K": 0.8, "Ce": 1.81, "Bi": 1.2, "Se": -1.23}, "charges_of_unlike_sites_e": {"Se1": -1.31, "Se2": -1.21}, "mean_basin_volumes_Å3": {"K": 21.6, "Ce": 21.5, "Bi": 24.2, "Se": 39.8}}, "ground_state": {"method": "r²SCAN+rVV10", "program": "our DFT code", "energy_above_hull_meV_per_atom": 1, "magnetic_order": "ferrimagnetic", "kind_of_order_is_decided_in_this_method": false}, "notes_on_the_results": {"notes": ["The remaining notes are on the crystal's structure and ground state.", "The magnetic order is undecided, since the lowest states are too close to rank with confidence.", "Beside the open 4f shell of trivalent Ce, the gap in r²SCAN+rVV10 usually opens at the 4f levels, and one of this size was typically a third of HSE06's in our tests."]}, "run_times": {"this_property": ["Our DFT code, r²SCAN+rVV10 single point with Bader charges (16 atoms, 108 k-points, spin-polarised): 9.2 min on 16 vCPUs (Intel Xeon)."]}}